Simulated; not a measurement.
{"formula": "Zr2Ga3", "space_group": "Fdd2", "property": "orbital make-up of the electronic states", "method": {"name": "r²SCAN, with Löwdin's projections of the states", "program": "our DFT code", "known_error": "In our tests on 61 crystals, our DFT code and VASP agreed within 0.05 eV on a centre and 1 point on a share nine times in ten, but another choice of orbitals often changes a share by 10 to 60% of itself, and typically moves a centre by 0.1 eV, or by 0.3 for an early metal's d and 0.7 for a metal's p."}, "notes": ["Our DFT code projects the states on free atoms' orbitals, made orthogonal by Löwdin's method, and our own script averages over energy, so counts and shares are approximate.", "A shell's centre is the mean energy of the middle 80% of its filled states, over all its element's atoms, and its marks are the means around their 10% and 90% points. Its count includes its share of the bonds, so a formally empty shell has one too.", "Energies are from the Fermi level, and states are counted down to −17 eV. A shell may have gaps between its marks, so its centre is a mean and needn't be a level. Weight in a distant band can pull a mark far out, and the centre too.", "Densities of states are of both spins, and are converged to about 5%, except beside narrow peaks and in dips. Those at the Fermi level are averaged over about 0.1 eV, so beside a steep edge they take in its tail.", "The rest of the states lies in shells that aren't named, such as most elements' outer s, or in no orbital, as between the atoms. Most metals' empty p shells aren't projected on, so their neighbours' counts and shares take in part of that weight."], "structure": {"cell": {"a": 9.453, "b": 13.803, "c": 5.501}, "sites": [["Zr", "16b", 0.0713, 0.198, 0], ["Ga", "8a", 0, 0, 0.1409], ["Ga", "16b", 0.0704, 0.1168, 0.5094]], "relaxed_in": "r²SCAN", "starting_structure": "a calculated one from the Materials Project"}, "values": {"filled_shells": {"Zr 4d": {"electrons_per_atom": 3.1, "centre_eV": -1.71, "lower_mark_eV": -5.5, "upper_mark_eV": -0.3}, "Ga 4s": {"electrons_per_atom": 1.0, "centre_eV": -6.65, "lower_mark_eV": -9.7, "upper_mark_eV": -2.9}, "Ga 4p": {"electrons_per_atom": 2.2, "centre_eV": -3.12, "lower_mark_eV": -7.8, "upper_mark_eV": -0.9}}, "states_at_the_fermi_level_per_eV_per_atom": 0.46, "mean_states_per_eV_per_atom_in_ranges_from_the_fermi_level": {"−1.5 to 0 eV": 0.64, "−0.3 to 0 eV": 0.6, "0 to 0.3 eV": 0.35, "0 to 1.5 eV": 0.33}, "shares_at_the_fermi_level_percent": {"Zr 4d": 75, "Ga 4p": 20, "Ga 4s": 2, "the rest": 3}, "states_at_the_fermi_level_per_eV_per_atom_of_its_element": {"Zr 4d": 0.86, "Ga 4s": 0.012, "Ga 4p": 0.16}}, "ground_state": {"method": "r²SCAN", "program": "our DFT code", "energy_above_hull_meV_per_atom": 0, "magnetic_order": "none"}, "notes_on_the_results": {"notes": ["Within 1.5 eV of the Fermi level the density of states, per eV and atom and averaged over about 0.1 eV, is highest (0.97) at the lower end of that range. Within 1.5 eV of the Fermi level it is lowest (0.16) at +0.70 eV."]}, "run_times": {"this_property": ["Our DFT code, r²SCAN single point with density of states (10 atoms, 8×8×8 k-mesh, 15×15×15 k-mesh for the density of states): 54 s on 16 vCPUs (AMD EPYC)."]}}